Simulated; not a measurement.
{"formula": "LaTaO4", "space_group": "P2_1/c", "property": "doping limits", "method": {"name": "r²SCAN supercells of the charged native defects, at one k-point, corrected for their size, and set against HSE06's band edges", "program": "VASP 6.6.1, with our DFT code for the band edges and the permittivity, and pydefect 0.10.1 for the correction", "known_error": "Where two crystals' limits differed by 0.75 eV or more, the one with the lower value had reached the higher measured carrier density in 26 of 26 p-type pairs, mostly against three oxides, and 36 of 47 n-type ones, and in wide gaps the limits can be too hopeful by 0.7 eV or more."}, "notes": ["The limits are from vacancies of La, Ta and O; interstitial La, Ta and O; the antisites O on La, O on Ta, La on O, Ta on O, Ta on La and La on Ta. Of the sites of O, only three were calculated. Net charges are in brackets, with any spin. With its electrons paired, each is taken at its usual charges, or, if it has none, at growing charges of both signs, up to one that is too great for it, and beyond 4 only as far as its ions' full charges lead. Unpaired electrons are tried where one of those states has a level for them. A listed state needn't be the defect's stable one anywhere in the gap, and at a high charge may include carriers that the host traps beside it. The supercell has 48 atoms, and its images lie 9.5 Å apart. There, at one mean-value k-point, away from Γ, VASP relaxed 98 defect structures with PBEsol, and then, with r²SCAN, each defect's best at each charge that it held. A relaxation stops, often at its first step in the second functional, once it is predicted to gain under 4 meV more in the first or 8 meV in the second, and that gain is counted. One that runs out of steps may have up to 50 meV left. The size correction (after Kumagai and Oba) uses a static permittivity of 28 to 120 by axis.", "A limit is the Fermi level at which the first of these native defects costs nothing, and says nothing of whether a dopant dissolves or is shallow.", "The remaining notes are on the crystal's structure and ground state.", "In a wide-gap oxide of Ti, V, Nb, Ta, Mo or W, the gap in r²SCAN is typically 0 to 15% below the measured edge of absorption, by our tests."], "structure": {"cell": {"a": 7.67, "b": 5.576, "c": 7.822, "beta": 101.4}, "sites": [["La", "4e", 0.1552, 0.2275, 0.4027], ["Ta", "4e", 0.3329, 0.7344, 0.197], ["O", "4e", 0.1183, 0.5171, 0.1686], ["O", "4e", 0.1649, -0.01, 0.1368], ["O", "4e", 0.332, 0.6662, 0.9479], ["O", "4e", 0.4474, 0.083, 0.7894]], "relaxed_in": "r²SCAN", "starting_structure": "a measured one from the Crystallography Open Database"}, "values": {"host_band_gap_eV": 5.03, "p_type_limit_above_valence_band_eV": null, "n_type_limit_below_conduction_band_eV": null, "growth_for_these_limits": "the best for each doping"}, "ground_state": {"method": "r²SCAN", "program": "our DFT code", "energy_above_hull_meV_per_atom": 0, "magnetic_order": "none"}, "notes_on_the_results": {"notes": ["Aligned by the mean electrostatic potential, HSE06's valence-band top lies 0.71 eV below r²SCAN's, and its conduction-band bottom 0.35 eV above r²SCAN's, whose gap is 3.97 eV with the supercell's settings. These values leave out spin–orbit coupling, which narrows the ground state's gap by 0.05 eV. HSE06 can make a gap this wide too narrow, and both limits too hopeful. In our tests the limits were up to 0.7 eV too hopeful in main-group oxides and nitrides, and the gaps fell shortest in salts, while those of titanates and a tantalate were about right. The chemical potentials are bounded by the crystal's competing phases, calculated in our DFT code with r²SCAN at 0 K, and by O₂ at 1000 K and 1 bar, with free energies from CODATA and the NIST-JANAF tables. Any lower form of its own formula is ignored.", "p-type limit: not settled, since the whole cell rearranged around one form of La on O (5+) and one form of Ta on O (7+), which might pin first. The structures that did settle put it at 1.47 eV or more, counted from the valence-band top into the gap. With the Fermi level at that value, the O vacancy (2+) costs nothing. This is with chemical potentials, counted from the elements at 0 K, of −7.84 eV for La, −8.89 eV for Ta and −1.10 eV for O, in equilibrium with O₂ gas at 1000 K and 1 bar and solid La₃TaO₇ from the Materials Project.", "In that growth, with the Fermi level at the valence-band top, the formation energies, in the order in which the donors would pin it, are −2.94 eV for the O vacancy (2+), −7.07 eV for interstitial Ta (5+), −9.18 eV for Ta on O (7+), −3.89 eV for the O vacancy (3+, spin 1/2), −5.42 eV for La on O (5+), −5.71 eV for Ta on O (6+, spin 1/2), −1.85 eV for Ta on La (2+), −3.12 eV for interstitial Ta (4+, spin 1/2), −2.22 eV for Ta on O (5+), −1.26 eV for La on O (4+, spin 1/2), 1.56 eV for Ta on O (4+, spin 1/2), 3.08 eV for La on O (3+), 4.53 eV for O on Ta (3+), 5.10 eV for Ta on O (3+, spin 1), 5.26 eV for O on Ta (2+, spin 1/2), 2.85 eV for Ta on La (+, spin 1/2), 7.96 eV for La on O (2+, spin 1/2), 8.94 eV for Ta on O (2+, spin 1/2), 7.02 eV for O on Ta (+), 8.11 eV for O on La (+), 11.88 eV for La on O (+) and 13.13 eV for Ta on O (+). For interstitial La (3+) and a lower form of La on O (+) there is only a rough estimate from PBEsol, by which each would pin the Fermi level later. Around the O vacancy (2+), its nearest Ta (at first 1.92 Å away) moves about 0.3 Å outwards.", "n-type limit: not settled, since the whole cell rearranged around O on La (5−), which might pin first. The structures that did settle put it at −0.07 eV or more, counted from the conduction-band bottom into the gap. Only with the Fermi level at that value would the La vacancy (3−) and La on Ta (2−) cost nothing. This is with chemical potentials, counted from the elements at 0 K, of −2.68 eV for La, 0.00 eV for Ta and −4.61 eV for O, in equilibrium with elemental Ta.", "In that growth, with the Fermi level at the conduction-band bottom, the formation energies, in the order in which the acceptors would pin it, are 0.20 eV for the La vacancy (3−), 0.14 eV for La on Ta (2−), 0.37 eV for the Ta vacancy (5−), 2.18 eV for O on Ta (7−), 0.63 eV for interstitial O (2−), 3.90 eV for O on Ta (6−, spin 1/2), 3.39 eV for the Ta vacancy (4−, spin 1/2), 5.69 eV for O on Ta (5−), 3.94 eV for Ta on O (3−), 4.04 eV for the La vacancy (2−, spin 1/2), 6.12 eV for O on La (3−), 8.48 eV for O on Ta (4−, spin 1/2), 4.54 eV for Ta on O (2−, spin 1/2), 3.25 eV for interstitial O (−, spin 1/2), 11.05 eV for O on Ta (3−), 3.95 eV for La on Ta (−, spin 1/2), 9.07 eV for O on La (2−, spin 1/2), 4.89 eV for Ta on O (−), 13.85 eV for O on Ta (2−, spin 1/2), 7.60 eV for La on O (−), 12.19 eV for O on La (−) and 17.58 eV for O on Ta (−). For a lower form of O on La (3−) and a lower form of La on O (−) there is only a rough estimate from PBEsol, by which each would pin the Fermi level later. Around the La vacancy (3−), its 8 nearest O (at first 2.37 to 2.82 Å away) move by up to 0.3 Å outwards.", "O on La (3+) and O on La (2+) are left out, since each doesn't hold that charge here, and takes electrons from the valence band or from distant atoms. La on O (3−) and La on O (2−) are left out, since each doesn't hold that charge here, and gives electrons to the conduction band or to distant atoms. Whether a defect holds a charge was tested only in PBEsol or r²SCAN, so a state that is left out might be held with the Fermi level between r²SCAN's band edge and HSE06's. A hole or an electron in a wide orbital that is made of a band's own states is taken to move with that band's edge from r²SCAN to HSE06. The formation energies above include that change, which is 1.41 eV for O on La (+), 0.35 eV for Ta on La (+, spin 1/2) and 0.35 eV for Ta on O (2−, spin 1/2)."]}, "run_times": {"this_property": ["Our DFT code, r²SCAN single point (24 atoms, 32 k-points): 9 s on 4 vCPUs (AMD EPYC 9R45).", "Our DFT code, HSE06 single point with band energies (24 atoms, 18 k-points, bands at 5 k-points): 2.4 min on 16 vCPUs (AMD EPYC).", "Our DFT code, r²SCAN single point with band energies (24 atoms, 54 k-points, bands at 4 k-points): 18 s on 4 vCPUs (Intel Xeon Platinum 8488C).", "Our DFT code, r²SCAN DFPT Γ-point phonons, permittivity and Born charges with their ground state (24 atoms, 32 k-points, further k-points of its own for the field's response): 7.3 min on 4 vCPUs (Intel Xeon Platinum 8488C).", "Our DFT code, r²SCAN DFPT Γ-point phonons with their ground state (24 atoms, 120 k-points): 90 s on 16 vCPUs (AMD EPYC).", "pydefect, finite-size charge corrections, 143 runs: 2 to 3 s each on 4 vCPUs (AMD EPYC), summing to 5.2 min.", "Its runs, timed or not, include those on the perfect crystal, and any on an element, but not those behind its hull of competing phases."]}}